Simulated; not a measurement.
{"formula": "Mg5Se4S", "space_group": "Immm", "property": "point defect", "of": {"defect": "S vacancy"}, "method": {"name": "DD-RSH-CAM supercell at one k-point, with the atoms held where r²SCAN left them after a search in PBEsol, and corrected for its size", "program": "VASP 6.6.1, with our DFT code for the band gap and the permittivities, and pydefect 0.10.1 for the correction", "known_error": "Seven anion vacancies' levels were 0.2 eV from measured ones on average."}, "notes": ["Charges from +2 to 0 were calculated, in a supercell of 60 atoms whose images lie 11.5 Å apart. There, at one mean-value k-point, away from Γ, VASP relaxed seven defect structures with PBEsol, and then, with r²SCAN, the best at each charge that the defect held. A relaxation stops, often at its first step in the second functional, once it is predicted to gain under 4 meV more in the first or 8 meV in the second, and that gain is counted. One that runs out of steps may have up to 50 meV left. The size correction (after Kumagai and Oba) uses a static permittivity of 16.7 to 18.6 by axis.", "The remaining notes are on the crystal's structure and ground state.", "The gap in r²SCAN is typically 20 to 30% too narrow, by our tests."], "caution": "Some of these results are doubtful; see the notes after them.", "values": {"host_band_gap_eV": 3.15, "stable_charges": [2, 1, 0], "further_charges_may_be_stable": true, "transition_levels": [{"charges": "+2/+1", "above_valence_band_eV": 2.3, "below_conduction_band_eV": 0.84}, {"charges": "+1/0", "above_valence_band_eV": 2.49, "below_conduction_band_eV": 0.66}]}, "structure": {"cell": {"a": 3.83, "b": 5.422, "c": 19.167}, "sites": [["Mg", "2a", 0, 0, 0], ["Mg", "4i", 0, 0, 0.2016], ["Mg", "4i", 0, 0, 0.4055], ["Se", "4j", 0.5, 0, 0.0991], ["Se", "4j", 0.5, 0, 0.302], ["S", "2d", 0.5, 0, 0.5]], "relaxed_in": "r²SCAN", "starting_structure": "a calculated one from the Alexandria database"}, "ground_state": {"method": "r²SCAN", "program": "our DFT code", "energy_above_hull_meV_per_atom": 17, "magnetic_order": "none"}, "notes_on_the_results": {"notes": ["VASP then ran DD-RSH-CAM on three of the defect's structures and on the perfect cell, with the atoms held. Those are the states that were stable in r²SCAN or might become so, and the hybrid hasn't tested any other charge. The valence-band top is the perfect cell's highest level, moved by r²SCAN's step from its k-point to the true top, and the gap of 3.1 eV is DD-RSH-CAM's by our DFT code. DD-RSH-CAM's share of exact exchange falls from 100% at short range to 18% at long range, which is the inverse of the crystal's electronic permittivity, and is half way between at 0.4 Å.", "As the Fermi level rises through the gap, the defect's charge goes from +2 to +1, then 0. (+2/+1) lies 2.30 eV above the valence-band top and 0.84 eV below the conduction-band bottom. (+1/0) lies 2.49 eV above the valence-band top and 0.66 eV below the conduction-band bottom. No negative state was found to be stable in the gap.", "Counting from the valence-band top, the study from r²SCAN's energies, in HSE06's gap of 2.7 eV, has (+2/+1) at 1.98 eV; (+1/0) at 2.22 eV. That puts (+2/+1) 0.72 eV and (+1/0) 0.47 eV below HSE06's conduction-band bottom.", "At a charge of +2, its 6 nearest Mg (at first 2.64 to 2.71 Å away) move about 0.35 Å outwards. At a charge of +1, with one unpaired electron, its 6 nearest Mg (at first 2.64 to 2.71 Å away) move about 0.15 Å outwards. At a charge of 0, its 6 nearest Mg (at first 2.64 to 2.71 Å away) move about 0.05 Å inwards.", "No run was made at a negative charge, since the search stops where PBEsol shows no level of the defect's own for more electrons, so such a state isn't ruled out.", "The charge +1 is stable by only 0.10 eV, which is within this method's error, so it may not be stable at all."]}, "run_times": {"this_property": ["Our DFT code, r²SCAN DFPT permittivity and Born charges with their ground state (10 atoms, 80 k-points, further k-points of its own for the field's response): 18 s on 16 vCPUs (AMD EPYC).", "Our DFT code, RPA@r²SCAN dielectric matrix at one q-point with its ground state (10 atoms, 9 k-points, 830 empty bands, 150 eV screening cutoff): 24 s on 16 vCPUs (AMD EPYC).", "Our DFT code, DD-RSH-CAM single point (10 atoms, 64 k-points): 58 s on 16 vCPUs (AMD EPYC).", "Our DFT code, DD-RSH-CAM's screened stand-in single point with band energies (10 atoms, 64 k-points, bands at 1 k-point): 81 s on 16 vCPUs (AMD EPYC).", "Our DFT code, r²SCAN single point (10 atoms, 48 k-points): 8 s on 4 vCPUs (AMD EPYC).", "Our DFT code, HSE06 single point with band energies (10 atoms, 64 k-points, bands at 1 k-point): 61 s on 16 vCPUs (AMD EPYC).", "Our DFT code, r²SCAN single point with band energies (10 atoms, 144 k-points, bands at 4 k-points): 11 s on 4 vCPUs (AMD EPYC).", "Our DFT code, r²SCAN DFPT Γ-point phonons, permittivity and Born charges with their ground state (10 atoms, 80 k-points, further k-points of its own for the field's response): 34 s on 16 vCPUs (AMD EPYC).", "pydefect, finite-size charge corrections, 8 runs: 2 to 3 s each on 4 vCPUs (AMD EPYC), summing to 17 s.", "Its runs, timed or not, include those on the perfect crystal, and the semilocal search for the defect's structures."]}}